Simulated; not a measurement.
{"formula": "Th2O(PO4)2", "space_group": "Cmce", "property": "point defect", "of": {"defect": "C on O's site", "site": ["O", "16g", 0.167, 0.1822, 0.416]}, "method": {"name": "DD-RSH-CAM supercell at one k-point, with the atoms held where r²SCAN left them after a search in PBEsol, and corrected for its size", "program": "VASP 6.6.1, with our DFT code for the band gap and the permittivities, and pydefect 0.10.1 for the correction", "known_error": "Four deep acceptors' levels were 0.4 to 1.2 eV deeper than measured."}, "notes": ["The remaining notes are on the crystal's structure and ground state.", "The gap in r²SCAN is typically 20 to 30% too narrow, by our tests."], "caution": "Some of these results are doubtful; see the notes after them.", "structure": {"cell": {"a": 7.219, "b": 9.266, "c": 12.915}, "sites": [["Th", "8f", 0, 0.2072, 0.0725], ["P", "8f", 0, 0.1104, 0.3595], ["O", "4a", 0, 0, 0], ["O", "8f", 0, 0.0519, 0.6236], ["O", "8f", 0, 0.1462, 0.2448], ["O", "16g", 0.167, 0.1822, 0.416]], "relaxed_in": "r²SCAN", "starting_structure": "a calculated one from the Materials Project"}, "values": {"host_band_gap_eV": 9.26, "stable_charges": [4, 2, 0, -1, -2], "further_charges_may_be_stable": true, "transition_levels": [{"charges": "+4/+2", "above_valence_band_eV": 3.22, "below_conduction_band_eV": 6.04}, {"charges": "+2/0", "above_valence_band_eV": 4.47, "below_conduction_band_eV": 4.79}, {"charges": "0/-1", "above_valence_band_eV": 5.35, "below_conduction_band_eV": 3.91}, {"charges": "-1/-2", "above_valence_band_eV": 6.48, "below_conduction_band_eV": 2.79}]}, "ground_state": {"method": "r²SCAN", "program": "our DFT code", "energy_above_hull_meV_per_atom": 9, "magnetic_order": "none"}, "notes_on_the_results": {"notes": ["Charges from +4 to −2 were calculated, in a supercell of 104 atoms whose images lie 11.7 Å apart. There, at one mean-value k-point, away from Γ, VASP relaxed 26 defect structures with PBEsol, and then, with r²SCAN, the best at each charge that the defect held. A relaxation stops, often at its first step in the second functional, once it is predicted to gain under 4 meV more in the first or 8 meV in the second, and that gain is counted. One that runs out of steps may have up to 50 meV left. The size correction (after Kumagai and Oba) uses a static permittivity of 8.7 to 9.6 by axis. Of three sites it is on the one that is lowest at a charge of −2, by 1.22 and 3.47 eV in PBEsol. Its other charges were started only there, and on another site its levels may differ. Of the four sites that O has, only three were calculated.", "VASP then ran DD-RSH-CAM on seven of the defect's structures and on the perfect cell, with the atoms held. Those are the states that were stable in r²SCAN or might become so, and the hybrid hasn't tested any other charge. The valence-band top is the perfect cell's highest level, moved by r²SCAN's step from its k-point to the true top, and the gap of 9.3 eV is DD-RSH-CAM's by our DFT code. These values leave out spin–orbit coupling, which narrows the ground state's gap by 0.10 eV. DD-RSH-CAM's share of exact exchange falls from 100% at short range to 34% at long range, which is the inverse of the crystal's electronic permittivity, and is half way between at 0.4 Å. Where a band edge is made of f levels, DD-RSH-CAM's gap can be far too wide. In our tests of CeO₂ and ThO₂, whose f shells are empty, it is 5.0 and 7.3 eV, where HSE06 gives 3.6 and 6.1.", "As the Fermi level rises through the gap, the defect's charge goes from +4 to +2, then 0, then −1, then −2. (+4/+2) lies 3.22 eV above the valence-band top and 6.04 eV below the conduction-band bottom. It takes more than one electron at once (negative U), and there the charge +3 lies 0.26 eV higher. (+2/0) lies 4.47 eV above the valence-band top and 4.79 eV below the conduction-band bottom. It takes more than one electron at once, but there the charge +1 lies 0.01 eV higher, so near that a negative U isn't shown. (0/−1) lies 5.35 eV above the valence-band top and 3.91 eV below the conduction-band bottom. (−1/−2) lies 6.48 eV above the valence-band top and 2.79 eV below the conduction-band bottom.", "Counting from the valence-band top, the study from r²SCAN's energies, in HSE06's gap of 7.0 eV, has (+4/+2) at 1.79 eV; (+2/+1) at 2.68 eV; (+1/0) at 3.36 eV; (0/−1) at 3.57 eV; (−1/−2) at 4.58 eV. That puts (+4/+2) 5.16 eV, (+2/+1) 4.27 eV, (+1/0) 3.59 eV, (0/−1) 3.38 eV and (−1/−2) 2.38 eV below HSE06's conduction-band bottom.", "At a charge of −2, it has 1 P at 1.64 Å and 2 Th at 2.29 to 2.40 Å, where O had 1 P at 1.56 Å and 2 Th at 2.42 to 2.57 Å. At a charge of −1, with one unpaired electron and 76% of the atoms' spin on one C, it has 1 P at 1.68 Å and 2 Th at 2.40 to 2.55 Å, where O had 1 P at 1.56 Å and 2 Th at 2.42 to 2.57 Å. At a charge of 0, with two unpaired electrons and 75% of the atoms' spin on one C, it has 1 P at 1.73 Å and 1 Th at 2.52 Å, where O had 1 P at 1.56 Å and 1 Th at 2.42 Å. At a charge of +2, it has 1 O at 1.27 Å, where O had 1 P at 1.56 Å (of which 1 P is now 1.83 Å away), and lies 0.8 Å off the site, and one O atom has moved 1.5 Å towards the defect's site. At a charge of +4, it has 1 O at 1.15 Å, where O had 1 P at 1.56 Å (of which 1 P is now 3.39 Å away), and lies 1.6 Å off the site, and one O atom has moved 1.6 Å off its site.", "At a charge of +4, DD-RSH-CAM leaves a force of 2.6 eV/Å, net of any in the perfect cell, on an atom, so that state might gain up to some tenths of an eV by relaxing.", "Much of the conduction-band bottom lies on Th, whose 5f levels r²SCAN misplaces, so the defect's levels are less sure than usual.", "No charge more positive than +4 was calculated, though it may reach one, so a level may be missing. Each charge's spin was chosen at a k-point that splits degenerate levels, and in PBEsol unless another came close there, so a higher one may be the true one. Only the nearest neighbours are listed, so longer bonds may be left out."]}, "run_times": {"this_property": ["Our DFT code, r²SCAN DFPT permittivity and Born charges with their ground state (26 atoms, 24 k-points, further k-points of its own for the field's response): 20 s on 16 vCPUs (AMD EPYC).", "Our DFT code, RPA@r²SCAN dielectric matrix at one q-point with its ground state (26 atoms, 3 k-points, 1,802 empty bands, 150 eV screening cutoff): 72 s on 16 vCPUs (Intel Xeon).", "Our DFT code, DD-RSH-CAM single point (26 atoms, 16 k-points): 3.2 min on 16 vCPUs (Intel Xeon).", "Our DFT code, r²SCAN single point (26 atoms, 24 k-points): 16 s on 4 vCPUs (Intel Xeon).", "Our DFT code, HSE06 single point (26 atoms, 16 k-points): 49 s on 16 vCPUs (AMD EPYC).", "Our DFT code, r²SCAN single point with band energies (26 atoms, 75 k-points, bands at 4 k-points): 6 s on 16 vCPUs (AMD EPYC).", "Our DFT code, r²SCAN DFPT Γ-point phonons, permittivity and Born charges with their ground state (26 atoms, 24 k-points, further k-points of its own for the field's response): 84 s on 16 vCPUs (Intel Xeon).", "pydefect, finite-size charge corrections, 34 runs: 2 to 3 s each on 4 vCPUs, summing to 70 s.", "Its runs, timed or not, include those on the perfect crystal, and the semilocal search for the defect's structures."]}}